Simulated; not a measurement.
{"formula": "ZnFe2O4", "space_group": "Fd-3m", "property": "relaxed structure and ground state", "method": {"name": "RPBE", "program": "dft", "in_general": "The crystal is relaxed with density functional theory in a plane-wave PAW code, using RPBE, a GGA functional, with spin. DFT starts from a learned potential's guess (PET-MAD or PET-OMat) where that lies near the starting structure, and from the starting structure too where the guess goes far. A few collinear magnetic orders are tried wherever a moment survives, and the relaxation keeps the starting symmetry unless such an order lowers it. All this is at 0 K, for perfectly ordered crystals, without zero-point energy, spin–orbit coupling, a Hubbard U or long-range dispersion forces."}, "values": {"volume_Å3_per_atom": 11.32, "density_g_per_cm3": 5.05, "formation_energy_eV_per_atom": -1.153, "band_gap_eV": 0.54, "least_direct_gap_eV": 0.54, "magnetic_order": "antiferromagnetic", "net_spin_moment_μB_per_formula_unit": 0.0, "largest_atomic_spin_moment_μB": 3.71}, "structure": {"origin_choice": 2, "cell": {"a": 8.59}, "sites": [["Zn", "8a", 0.125, 0.125, 0.125], ["Fe", "16d", 0.5, 0.5, 0.5], ["O", "32e", 0.2609, 0.2609, 0.2609]], "relaxed_in": "RPBE", "starting_structure": "a measured one from the Crystallography Open Database", "before_relaxation": {"space_group": "Fd-3m", "origin_choice": 2, "cell": {"a": 8.441}, "sites": [["Zn", "8a", 0.125, 0.125, 0.125], ["Fe", "16d", 0.5, 0.5, 0.5], ["O", "32e", 0.2605, 0.2605, 0.2605]]}}, "measured": ["Measured at an unlisted temperature: a = 8.441 Å (Levy et al., Physics and Chemistry of Minerals, 2000; COD 9006893). The relaxed volume is 5.4% larger. In the measured cell, the relaxed fractional coordinates put every atom within 0.01 Å of its measured place."], "notes_on_the_results": {"notes": ["Relaxed ZnFe₂O₄: space group Fd-3m, 14 atoms in the primitive cell, 11.32 Å³ per atom, 5.05 g/cm³", "Neighbours: Zn has 4 O at 2.02 Å [ZnO₄ tetrahedron]. Fe has 6 O at 2.06 Å [FeO₆ octahedron, angles 85 to 95°]. O has 1 Zn at 2.02 Å and 3 Fe at 2.06 Å. The shortest Fe–Fe distance is 3.04 Å, Zn–Fe 3.56 Å and Zn–Zn 3.72 Å.", "Formation energy: −1.153 eV per atom, from hcp Zn (space group P6_3/mmc), ferromagnetic bcc Fe (space group Im-3m) and O₂ molecules.", "Magnetism: antiferromagnetic, with no net moment. Spins are opposed in 2/3 of the Fe–Fe pairs at 3.04 Å. The spins form (210) layers 1.0 Å apart, two up and two down. The moments within atomic spheres, whose radii are about 0.4 of each atom's shortest bond and so grow with it, are Fe ±3.71, O ±0.08 μB.", "This is the lowest state found from six collinear starts. On the structure relaxed from parallel spins, rougher runs with fewer k-points give the states these energies in meV per Fe, by the share of Fe–Fe pairs that are opposed: this order (2/3 at 3.05 Å and 1/3 at 5.28 Å), −109; 2/3 at 3.05 Å and 2/3 at 5.28 Å, −96; 1/3 at 3.05 Å and 2/3 at 5.28 Å, −75; half at 3.05 Å and half at 5.28 Å, −73; parallel, 0. With each relaxed and with the full k-points, this state lies 116 meV per Fe below parallel spins. The list leaves out the state without moments, which lies at +776. In the list, the state at 0 is a metal.", "This order strains the crystal by up to 0.6% and shifts atoms by up to 0.01 Å, which is averaged out in the structure above. Before that averaging, Fe has 6 O (4 at 2.05 and 2 at 2.07 Å).", "Band gap (RPBE): 0.54 eV, direct. That is in the zone of the magnetic cell, which is twice as large as the crystal's primitive cell and folds its bands."]}, "run_times": {"this_calculation": ["RPBE single point, 12 runs: from 3 s (14 atoms, 5×5×5 k-mesh, light settings) to 2.1 min (28 atoms, 64 k-points, spin-polarised, light settings) on 4 vCPUs (Intel Xeon), summing to 9.5 min.", "RPBE relaxation, 2 runs (spin-polarised): 38 s (14 atoms, 7×7×7 k-mesh, 5 steps) and 2.5 min (28 atoms, 64 k-points, 7 steps) on 16 vCPUs (Intel Xeon).", "RPBE relaxation (14 atoms, 6×6×6 k-mesh, 6 steps): 18 s on 4 vCPUs (Intel Xeon).", "RPBE single point with band energies, 3 runs (28 atoms, 108 k-points, spin-polarised): from 34 s (bands at 6 k-points) to 4.0 min (bands at 66 k-points) on 16 vCPUs, summing to 5.2 min.", "Together these used 2.9 vCPU-hours."]}}